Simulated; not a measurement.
{"formula": "Sr2AuSn", "space_group": "P4/mmm", "property": "Mössbauer parameters", "of": {"nucleus": "197Au"}, "method": {"name": "r²SCAN", "program": "dft", "known_error": "Those of linear gold(I) were 11 to 38% too small, and those of square-planar gold(III) up to 1.9 mm/s off, most of all where the measured one is near zero."}, "notes": ["Spin–orbit coupling is left out, which can move the gradients at and beside Au and Sn. In our tests it moved some heavy elements' by next to nothing, and Bi's in Bi₂Se₃ by over half.", "The line was fitted to shifts from −1.47 to +2.45 mm/s, so one outside that range may be further off."], "values": {"sites": {"Au": {"isomer_shift_mm_per_s": null, "quadrupole_splitting_mm_per_s": 0.28, "Vzz_1e21_V_per_m2": 2.68, "asymmetry": 0, "Vzz_axis": "along c (towards a neighbouring Au)"}}}, "structure": {"cell": {"a": 5.693, "c": 3.777}, "sites": [["Sr", "2e", 0, 0.5, 0.5], ["Au", "1a", 0, 0, 0], ["Sn", "1c", 0.5, 0.5, 0]], "relaxed_in": "r²SCAN", "starting_structure": "a calculated one from the Alexandria database"}, "ground_state": {"method": "r²SCAN", "program": "dft", "energy_above_hull_meV_per_atom": 85, "magnetic_order": "none"}, "notes_on_the_results": {"notes": ["The parameters are for atoms at rest. Velocities are for the γ ray of 77.3 keV. The splitting has the sign of eQVzz, for the ground level's tabulated quadrupole moment Q of +547 mb (Stone, IAEA, INDC(NDS)-0833, 2021).", "At Au the isomer shift comes out as +6.28 mm/s.", "By Löwdin's projections in the DFT code, Au's d orbitals hold 9.76 electrons, and dxy + dx²−y² − (dxz + dyz)/2 − dz² is 0.00, with z along the axis of Vzz. These counts move charge from anions to cations, so they compare only between sites with like neighbours, and to about 0.03 electron. A positive imbalance makes Vzz more positive, but uneven p orbitals, which aren't counted, often outweigh it.", "The isomer shift is against a source in Pt, from the density at the nucleus by a straight line that is fitted to the measured shifts of 12 sites. It misses those by nearly a fifth of their range, so the shift isn't given as a value."]}, "run_times": {"this_property": ["r²SCAN single point with electric field gradients (4 atoms, 8,000 k-points): 50 s on 4 vCPUs (Intel Xeon).", "r²SCAN single point with electric field gradients on a coarser k-mesh as a check (4 atoms, 3,000 k-points): 72 s on 4 vCPUs (Intel Xeon).", "r²SCAN single point (4 atoms, 1,764 k-points): 38 s on 4 vCPUs (Intel Xeon).", "Together these used 11 vCPU-minutes."]}}